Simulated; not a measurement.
{"formula": "LaPdSbO6", "space_group": "P312", "property": "point defect", "of": {"defect": "Pr on La's site"}, "method": {"name": "r²SCAN supercell at one k-point, searched from several starting structures in PBEsol, corrected for its size, and set against HSE06's band edges, with the 4f electrons of Pr held in the core, as many as Pr³⁺ has", "program": "VASP 6.6.1, with our DFT code for the band edges and the permittivity, and pydefect 0.10.1 for the correction", "known_error": "This sort of defect wasn't checked systematically, but donors' levels deeper than 0.1 eV were 0.4 eV from measured ones on average, and anion vacancies' 0.6 eV; any level at which the 4f shell of Pr gains or loses an electron is missing, and so is any charge that needs one; formation energies were 0.5 eV off for Schottky and Frenkel pairs, nearly all in halides, and a like calculation of neutral oxygen vacancies was 0.8 eV off."}, "notes": ["Charges from +2 to −2 were calculated, in a supercell of 72 atoms whose images lie 10.5 Å apart. There, at one mean-value k-point, away from Γ, VASP relaxed 16 defect structures with PBEsol, and then, with r²SCAN, the best at each charge that the defect held. A relaxation stops, often at its first step in the second functional, once it is predicted to gain under 4 meV more in the first or 8 meV in the second, and that gain is counted. One that runs out of steps may have up to 50 meV left. The size correction (after Kumagai and Oba) uses a static permittivity of 12.9 to 15.3 by axis.", "The 4f electrons of Pr are held in the core, so any band edge, level or trapping that they would bring is left out.", "An electron that might trap itself beside it wasn't sought. Only the nearest neighbours are listed, so longer bonds may be left out. In such a compound of Pd, HSE06's gap may be too wide as well as too narrow, and the levels' depths err with it. The edges' error also passes into the formation energies of charged states, and of those with a shallow or localised carrier.", "The remaining notes are on the crystal's structure and ground state.", "In our tests on compounds of Rh, Ir, Pd, Pt or Au with oxygen or a halogen, the gap in r²SCAN was typically 30 to 50% narrower than HSE06's, which may itself be too wide."], "caution": "Some of these results are doubtful; see the notes after them.", "values": {"host_band_gap_eV": 3.55, "stable_charges": [0], "transition_levels": [], "formation_energy_with_fermi_level_at_valence_band_top_eV": {"0": 0.09}, "formation_energy_with_fermi_level_in_mid_gap_eV": 0.09, "growth_for_these_energies": {"chemical_potentials_from_elements_at_0_K_eV": {"Pr": -8.7, "La": -9.01}, "in_equilibrium_with": ["solid LaSbO₄ from the Materials Project", "solid PdO from the Materials Project", "solid PrSbO₄ from the Materials Project"]}}, "structure": {"cell": {"a": 5.232, "c": 5.237}, "sites": [["La", "1a", 0, 0, 0], ["Pd", "1d", "1/3", "2/3", 0.5], ["Sb", "1f", "2/3", "1/3", 0.5], ["O", "6l", 0.3673, 0.0014, 0.7107]], "relaxed_in": "r²SCAN", "starting_structure": "a calculated one, made by putting other elements into a structure from the Materials Project or the Crystallography Open Database and relaxing it with the learned potential PET-OMat"}, "ground_state": {"method": "r²SCAN", "program": "our DFT code", "energy_above_hull_meV_per_atom": 0, "magnetic_order": "none"}, "notes_on_the_results": {"notes": ["Aligned by the mean electrostatic potential, HSE06's valence-band top lies 0.92 eV below r²SCAN's, and its conduction-band bottom 0.44 eV above r²SCAN's, whose gap is 2.19 eV with the supercell's settings. These values leave out spin–orbit coupling, which narrows the ground state's gap by 0.05 eV. Unless it is said below, a deep level stays put while those edges move, so its depth changes by that edge's shift.", "At a charge of 0, it has 6 O at 2.43 Å, where La had 6 O at 2.44 Å. At a charge of +1 the defect has the localised hole. 38% of its orbital is on one Pd, with 41% in all on two O nearby. The Pd's 6 bonds to O, of 2.00 Å, shorten by between 0.01 and 0.08 Å.", "At a charge of +2 it or the atoms near it can rearrange, but the best such structure that was found misses being stable by 0.56 eV where it comes nearest: it has 6 O at 2.29 to 2.53 Å, where La had 6 O at 2.44 Å, and one O atom has moved 1.3 Å off its site, and two O have formed a bond of 1.47 Å.", "By these energies the crystal can't form from O₂ at 1000 K and 1 bar (−1.10 eV for O), so the growth that needs the least of that gas is taken, whether or not it is the best. The competing phases have Pr only as trivalent, so a real phase with another valence could raise the defect's least cost.", "The following capture's numbers are only for information, and aren't settled, since the energy of one of its two charges isn't. At a charge of +1 the defect can capture an electron from the conduction-band bottom, which frees 3.16 eV. The atoms then move, by 1.9 amu^½ Å in mass-weighted distance, and give 0.55 eV to phonons, so the emission peaks at 2.62 eV. Of that relaxation, 0.19 eV is the correction for the cell's size, mostly for the ions' polarisation beyond it. The motion and its forces are only those within the cell. By the forces that set off that motion, the phonons' mean energy is 59 meV, and so the Huang–Rhys factor is 9.3. That makes the band 0.42 eV wide at half its height in the cold, and 0.47 eV at 300 K. The two states' parabolas cross 3.1 eV up, which is the classical barrier to capture without light. Any error in HSE06's gap passes into these energies.", "A hole traps itself beside it by 0.39 eV, and in the perfect crystal by 0.40 eV, so the defect hardly binds it, and the energy and levels at a charge of +1 aren't counted.", "These numbers aren't settled, and are only for information. With the Fermi level at the valence-band top, the formation energy came out at 0.26 eV at a charge of +2 and −0.30 eV at +1. A localised carrier's energy is from an orbital of the distorted cell without it, and moves with its band edge from r²SCAN to HSE06. Counted from the valence-band top, the runs put the level (+1/0) at 0.39 eV."]}, "run_times": {"this_property": ["Our DFT code, r²SCAN single point (9 atoms, 81 k-points): 6 s on 4 vCPUs (AMD EPYC).", "Our DFT code, HSE06 single point with band energies (9 atoms, 81 k-points, bands at 7 k-points): 1.8 min on 16 vCPUs (AMD EPYC).", "Our DFT code, r²SCAN single point with band energies (9 atoms, 6×6×6 k-mesh, bands at 4 k-points): 10 s on 4 vCPUs (AMD EPYC).", "Our DFT code, r²SCAN DFPT Γ-point phonons, permittivity and Born charges with their ground state (9 atoms, 5×5×5 k-mesh, further k-points of its own for the field's response): 99 s on 4 vCPUs (Intel Xeon Platinum 8259CL).", "pydefect, finite-size charge corrections, 16 runs: 2 to 4 s each on 4 vCPUs, summing to 39 s.", "Its runs, timed or not, include those on the perfect crystal, and any on an element, but not those behind its hull of competing phases."]}}